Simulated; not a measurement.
{"formula": "PdCuAu2", "space_group": "Fm-3m", "property": "Bader charges", "method": {"name": "r²SCAN, with Bader's analysis of the density", "program": "our DFT code", "known_error": "In our tests on over 100 crystals, our DFT code's and VASP's mean charges of an element differed by 0.01 e in the median, and by about 0.3 e at most, in perchlorates, where our DFT code's match a calculation with all the electrons."}, "notes": ["A Bader charge is not an oxidation state: in a salt it's usually smaller, and in an alloy it also counts how the atoms share the space.", "Our own script averages the atoms' charges, and gives any maximum of the density on a bond between two like atoms of a non-metal or metalloid to those atoms.", "Electrons between the atoms, as in an electride, count as an atom's unless the density has a maximum there.", "The values leave out spin–orbit coupling."], "caution": "The crystal's structure or ground state is in some doubt; see the notes after the results.", "values": {"mean_charges_e": {"Pd": 0.05, "Cu": 0.42, "Au": -0.23}, "mean_basin_volumes_Å3": {"Pd": 14.9, "Cu": 11.2, "Au": 18.0}}, "structure": {"cell": {"a": 6.286}, "sites": [["Pd", "4a", 0, 0, 0], ["Cu", "4b", 0.5, 0.5, 0.5], ["Au", "8c", 0.25, 0.25, 0.25]], "relaxed_in": "r²SCAN", "starting_structure": "a calculated one from the Alexandria database"}, "ground_state": {"method": "r²SCAN", "program": "our DFT code", "energy_above_hull_meV_per_atom": 47, "magnetic_order": "none"}, "notes_on_the_results": {"notes": ["The remaining notes are on the crystal's structure and ground state.", "Another structure of this formula, one from Alexandria in space group P4/mmm, lies 33 meV per atom below the crystal."]}, "run_times": {"this_property": ["Our DFT code, r²SCAN single point with Bader charges (4 atoms, 15×15×15 k-mesh): 9 s on 4 vCPUs (AMD EPYC)."]}}